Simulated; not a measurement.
{"formula": "HfIr6Zn5", "space_group": "Cmmm", "property": "plasma frequency and Fermi velocity", "method": {"name": "r²SCAN", "program": "The DFT code and BoltzTraP2 26.3.1", "known_error": "In our tests on 28 metals, its plasma frequencies missed the measured ones by 13% in the median and were mostly too high, most of all in the magnets Fe and FeSn, at 1.7 and 2.6 times the measured."}, "notes": ["BoltzTraP2 interpolated the bands from 1368 irreducible k-points. The sums over the Fermi surface are at 300 K, without spin–orbit coupling. The plasma frequency is Drude's, unscreened. All electrons are taken to have one mean free path λ, which isn't calculated. Correlations that make electrons heavier are left out."], "structure": {"cell": {"a": 4.311, "b": 12.875, "c": 6.112}, "sites": [["Hf", "2a", 0, 0, 0], ["Ir", "4l", 0, 0.5, 0.2616], ["Ir", "8n", 0, 0.1714, 0.255], ["Zn", "2d", 0, 0, 0.5], ["Zn", "4i", 0, 0.335, 0], ["Zn", "4j", 0, 0.3353, 0.5]], "relaxed_in": "r²SCAN", "starting_structure": "a calculated one from the Alexandria database"}, "values": {"plasma_frequency_eV": 5.65, "rms_fermi_velocity_1e5_m_per_s": 6.84, "resistivity_times_mean_free_path_1e-16_ohm_m2": 11.1, "lowest_plasma_frequency_eV": 5.29, "highest_plasma_frequency_eV": 6.13, "resistivity_times_mean_free_path_along_best_axis_1e-16_ohm_m2": 9.85, "resistivity_times_mean_free_path_along_worst_axis_1e-16_ohm_m2": 12.0}, "ground_state": {"method": "r²SCAN", "program": "dft", "energy_above_hull_meV_per_atom": 62, "magnetic_order": "none"}, "notes_on_the_results": {"notes": ["The plasma frequency is 6.13 eV along a, 5.48 along b and 5.29 along c, with a root mean square of 5.65. On their own k-mesh, these sums have 0.37 states per eV and atom at the Fermi level.", "The resistivity times λ is 9.85 × 10⁻¹⁶ Ω m² along a, 11.6 along b and 12.0 along c, with a harmonic mean of 11.1."]}, "run_times": {"this_property": ["r²SCAN single point with band energies, 8 runs (12 atoms, 270 k-points): from 9 s (bands at 88 k-points) to 34 s (bands at 516 k-points) on 16 vCPUs, summing to 3.2 min.", "BoltzTraP2, band interpolation and Boltzmann transport, 4 runs (12 atoms, 7 bands): from 9 s (88 irreducible k-points) to 20 s (1,368 irreducible k-points) on 4 vCPUs (Intel Xeon), summing to 50 s.", "Together these used 54 vCPU-minutes."]}}